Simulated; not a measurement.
{"formula": "InNbB2O6", "space_group": "Pmn2_1", "property": "Seebeck coefficient against doping and temperature", "of": {"carriers": "holes"}, "method": {"name": "Boltzmann equation at a constant relaxation time, on r²SCAN's bands with spin–orbit coupling", "program": "The DFT code and BoltzTraP2 26.3.1", "known_error": "In our only tests with gaps over 1 eV in r²SCAN, on three oxides and TiCoSb, whose gaps reach 2.2 eV, it fell short of all 14 measured coefficients, typically by a third. Our checks add no k-points between the lines that a note describes, so a value can occasionally be off by several times what they show, above all where many bands cross near an edge, as in a supercell."}, "notes": ["Each mass is that of one parabolic band with as many holes and the same conductivity or Seebeck coefficient.", "The values without an axis are for grains of all orientations side by side.", "While one sign of carrier conducts, the coefficient depends on how the relaxation time changes with energy, and not on its length. The second set of values has scattering in proportion to the density of states, which in doped crystals missed measurements by more, nearly always falling short, and sometimes had the wrong sign.", "Doping only moves the Fermi level in the static crystal's bands, which is crude at 10²¹ per cm³. Phonon drag and polarons are left out, and whether the crystal can be so doped or so heated isn't calculated.", "The remaining notes are on the crystal's structure and ground state.", "The gap in r²SCAN is typically 20 to 30% too narrow, by our tests."], "caution": "Some of these results are doubtful; see the notes after them.", "structure": {"cell": {"a": 7.544, "b": 3.966, "c": 9.432}, "sites": [["In", "2a", 0, 0.1335, 0], ["Nb", "2a", 0, 0.6795, 0.3902], ["B", "4b", 0.1652, 0.471, 0.6785], ["O", "2a", 0, 0.1303, 0.3936], ["O", "2a", 0, 0.4117, 0.7413], ["O", "4b", 0.1799, 0.6187, 0.5497], ["O", "4b", 0.1912, 0.6289, 0.2532]], "relaxed_in": "r²SCAN", "starting_structure": "a calculated one from the Open Quantum Materials Database"}, "values": {"net_doping_per_cm3": [1e+18, 1e+19, 1e+20, 1e+21], "seebeck_coefficient_microvolt_per_K": {"300 K": [586, 389, 202, 70], "600 K": [688, 490, 296, 128], "900 K": [746, 548, 352, 169]}, "seebeck_coefficient_with_scattering_by_density_of_states_microvolt_per_K": {"300 K": [527, 330, 144, 19], "600 K": [620, 422, 228, 71], "900 K": [683, 484, 289, 119]}, "seebeck_coefficient_by_axis_microvolt_per_K": {"a": {"300 K": [589, 392, 206, 82], "600 K": [716, 518, 326, 173], "900 K": [800, 602, 407, 229]}, "b": {"300 K": [588, 390, 203, 73], "600 K": [688, 490, 295, 122], "900 K": [736, 538, 341, 153]}, "c": {"300 K": [584, 386, 198, 60], "600 K": [677, 479, 284, 112], "900 K": [731, 533, 336, 153]}}, "conductivity_over_relaxation_time_1e18_per_ohm_m_s": {"300 K": [0.014, 0.14, 1.3, 9.9], "600 K": [0.011, 0.11, 1.1, 8.9], "900 K": [0.0092, 0.092, 0.91, 8.0]}, "conductivity_over_relaxation_time_by_axis_1e18_per_ohm_m_s": {"a": {"300 K": [0.0056, 0.056, 0.54, 4.2], "600 K": [0.0049, 0.049, 0.48, 4.5], "900 K": [0.0049, 0.049, 0.49, 5.0]}, "b": {"300 K": [0.022, 0.21, 2.1, 16], "600 K": [0.017, 0.17, 1.7, 14], "900 K": [0.014, 0.14, 1.4, 12]}, "c": {"300 K": [0.015, 0.15, 1.4, 9.7], "600 K": [0.011, 0.11, 1.1, 8.2], "900 K": [0.0087, 0.087, 0.85, 7.0]}}, "fermi_level_below_the_valence_band_top_eV": {"300 K": [-0.11, -0.05, 0.02, 0.14], "600 K": [-0.29, -0.17, -0.04, 0.12], "900 K": [-0.49, -0.31, -0.13, 0.08]}, "conductivity_mass_in_electron_masses": {"300 K": [2.0, 2.0, 2.1, 2.8], "600 K": [2.5, 2.5, 2.6, 3.2], "900 K": [3.1, 3.1, 3.1, 3.5]}, "seebeck_mass_in_electron_masses": {"300 K": [2.1, 2.1, 2.1, 2.4], "600 K": [2.3, 2.3, 2.3, 2.5], "900 K": [2.4, 2.4, 2.4, 2.4]}, "highest_power_factor_over_relaxation_time_1e10_W_per_m_K2_s": {"300 K": 6.0, "600 K": 15, "900 K": 23}, "doping_at_that_power_factor_per_cm3": {"300 K": 3e+20, "600 K": 7e+20, "900 K": 1e+21}, "seebeck_coefficient_at_that_power_factor_microvolt_per_K": {"300 K": 138, "600 K": 150, "900 K": 169}, "gap_of_these_bands_eV": 2.65}, "ground_state": {"method": "r²SCAN", "program": "dft", "energy_above_hull_meV_per_atom": 55, "magnetic_order": "none"}, "notes_on_the_results": {"notes": ["The bands have a gap of 2.65 eV, against a gap of 2.66 eV without spin–orbit coupling.", "Within 0.3 eV of their top, the valence bands have maxima at the zone-boundary point k = (0, 0.5, 0) (one valley) and at the zone-boundary point k = (0.5, 0.5, 0) (one valley, in one spin–orbit branch, 0.15 eV lower). Here k is in the reciprocal axes of the conventional cell. Valleys with a barrier of under 15 meV between them count as one. Where the coupling parts the spins, a valley that is named for a point may lie beside it. Where two bands cross, the interpolation can make the crossing look like a valley.", "The sums count the calculated bands' states within 1.2 eV of the band edges, with BoltzTraP2's limit on the Fermi function's argument (fd._FD_XMAX) set to 60. For the second set, our script finds the mean squared velocity at each energy in bins of 0.005 meV, on up to eight randomly shifted k-meshes.", "BoltzTraP2 interpolated the bands from 387 k-points that symmetry leaves distinct, and misses further points near the edges by about 1 meV. The crystal's lattice planes lie up to 9.4 Å apart, so each k-point near a band edge was put on a line of 12 across the zone, at right angles to those planes. As a check, the sums were repeated with lines of half as many, and with a Fourier series that is smoother from one line to the next, each time with other random shifts. That changes the given tables of Seebeck coefficients and conductivities by 5% or less, with a coefficient's size taken as at least 86 μV/K and at most 500.", "The highest power factor is sought among the dopings of 10¹⁷ to 10²¹ per cm³ that give the coefficient the carriers' own sign, and leave the Fermi level within 0.5 eV of the gap. At 900 K it is still rising at one of those limits."]}, "run_times": {"this_property": ["r²SCAN+SOC single point with band energies, 3 runs (20 atoms, 36 k-points): from 15 s (bands at 30 k-points) to 53 s (bands at 110 k-points) on 16 vCPUs (AMD EPYC), summing to 94 s.", "r²SCAN+SOC single point with band energies (20 atoms, 36 k-points, bands at 241 k-points): 4.2 min on 16 vCPUs (Intel Xeon).", "BoltzTraP2, band interpolation and Boltzmann transport, 3 runs (20 atoms, 20 bands): from 17 s to 29 s (both of those: 387 irreducible k-points) on 4 vCPUs (AMD EPYC), summing to 67 s.", "BoltzTraP2, band interpolation and search for valleys (20 atoms, 20 bands, 152 irreducible k-points): 3 s on 4 vCPUs (AMD EPYC).", "Together these used 97 vCPU-minutes."]}}